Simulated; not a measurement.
{"formula": "RhIrPt14", "space_group": "Amm2", "property": "electric field gradients and quadrupole couplings", "method": {"name": "r²SCAN", "program": "dft", "known_error": "These runs use the DFT code's usual PAW data, as the ground state did."}, "notes": ["The gradients are for atoms at rest. Vzz is the tensor's principal value of largest size. A coupling is the size of eQVzz/h, for the isotope's tabulated quadrupole moment Q (Stone, IAEA, INDC(NDS)-0833, 2021). A site's number counts its element's sites in the structure's order.", "Spin–orbit coupling is left out, which can move the gradients at and beside Ir and Pt. In our tests it moved some heavy elements' by next to nothing, and Bi's in Bi₂Se₃ by over half.", "The gradients are those of the magnetic state, whose order, uneven filling of the orbitals or slight distortion can give a site a gradient or an asymmetry that the structure's symmetry forbids. Where it makes a site's atoms differ, the largest is given. An NQR line leaves out the hyperfine field of that order, which would split it.", "The remaining notes are on the crystal's structure and ground state.", "r²SCAN can give a metal moments that are too large, or that the real one lacks, and can choose the wrong order."], "caution": "Some of these results are doubtful; see the notes after them.", "structure": {"cell": {"a": 9.195, "b": 5.523, "c": 9.577}, "sites": [["Rh", "2a", 0, 0, 0], ["Ir", "2a", 0, 0, 0.5001], ["Pt", "2b", 0.5, 0, 0.1672], ["Pt", "2b", 0.5, 0, 0.6672], ["Pt", "4c", 0.2476, 0, 0.3346], ["Pt", "4c", 0.2489, 0, 0.8344], ["Pt", "4d", 0, 0.2497, 0.7505], ["Pt", "4e", 0.5, 0.2499, 0.4176], ["Pt", "8f", 0.2453, 0.2498, 0.5831]], "relaxed_in": "r²SCAN", "starting_structure": "a calculated one from the Alexandria database"}, "values": {"sites": {"Rh": {"Vzz_1e21_V_per_m2": -1.43, "asymmetry": 0.07}, "Ir": {"Vzz_1e21_V_per_m2": 2.14, "asymmetry": 0.44, "Vzz_axis": "along a", "isotope": "191Ir", "quadrupole_coupling_size_MHz": 42.2, "highest_NQR_line_MHz": 21.8}, "Pt1": {"Vzz_1e21_V_per_m2": -0.92, "asymmetry": 0.21}, "Pt2": {"Vzz_1e21_V_per_m2": -1.67, "asymmetry": 0.14}, "Pt3": {"Vzz_1e21_V_per_m2": 2.44, "asymmetry": 0.29}, "Pt4": {"Vzz_1e21_V_per_m2": 1.93, "asymmetry": 0.49}, "Pt5": {"Vzz_1e21_V_per_m2": 2.8, "asymmetry": 0.52}, "Pt6": {"Vzz_1e21_V_per_m2": null}, "Pt7": {"Vzz_1e21_V_per_m2": -1.56, "asymmetry": 0.9}}}, "ground_state": {"method": "r²SCAN", "program": "dft", "energy_above_hull_meV_per_atom": 53, "magnetic_order": "ferromagnetic"}, "notes_on_the_results": {"notes": ["In 10²¹ V/m², Vzz comes out as +0.52 (asymmetry 0.41) at Pt6. That isn't given as a value, since it changes much with the k-points.", "At Ir, a coarser mesh of k-points changes the gradient by 13%.", "By Löwdin's projections in the DFT code, Ir's d orbitals hold 7.87 electrons, and dxy + dx²−y² − (dxz + dyz)/2 − dz² is +0.06, with z along the axis of Vzz. These counts move charge from anions to cations, so they compare only between sites with like neighbours, and to about 0.03 electron. A positive imbalance makes Vzz more positive, but uneven p orbitals, which aren't counted, often outweigh it.", "The gradient at Pt1, Pt2, Pt3, Pt4, Pt5 and Pt7 is what is left of large parts that cancel.", "The gradient at Ir is less sure than the known error says.", "At Rh, Pt1, Pt2, Pt3, Pt4, Pt5 and Pt7, a coarser mesh of k-points may change the gradient by up to a quarter, or by 0.04 × 10²¹ V/m² where it is small.", "We haven't compared a gradient at Pt1, Pt2, Pt3, Pt4, Pt5 and Pt7 with measurement, so the known error doesn't cover it.", "Where the asymmetry is near 1, Vzz's sign and axis say little.", "The remaining notes are on the crystal's structure and ground state.", "The ground state leaves out spin–orbit coupling, which is strong on Rh, and can change or remove the moments, and with them the order and any gap.", "A further run with spin–orbit coupling ended with markedly other moments than the ground state's, which may or may not be the coupling's doing."]}, "run_times": {"this_property": ["r²SCAN single point with electric field gradients (16 atoms, 768 k-points, spin-polarised): 2.9 min on 16 vCPUs (Intel Xeon).", "r²SCAN single point with electric field gradients on a coarser k-mesh as a check (16 atoms, 384 k-points, spin-polarised): 10 min on 16 vCPUs (Intel Xeon).", "r²SCAN single point (16 atoms, 960 k-points, spin-polarised): 7.6 min on 16 vCPUs (Intel Xeon).", "Together these used 5.6 vCPU-hours."]}}